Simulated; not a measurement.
{"formula": "Ti2Ni2Cu2GaAl", "space_group": "P-4m2", "property": "optical response and colour of a metal", "method": {"name": "r²SCAN", "program": "dft", "known_error": "In our tests on 21 metals, its reflectance near 633 nm missed the measured one by 4 percentage points in the median, but by 19 to 28 in copper, TiN and AuAl₂, and in an earlier test by 38 in VN."}, "notes": ["The spectrum is that of independent particles, without local fields or spin–orbit coupling. The free electrons' damping isn't calculated, but taken as 0.1 eV. The transitions between bands are smeared by 0.1 eV, and their lifetimes, which would smooth peaks and dips, are left out.", "A reflectance is a flat surface's at normal incidence, and the colour is that of its mirror reflection in daylight. They and ε are means over polarisations. The film is free-standing and has that mean ε, and the sunlight is AM1.5G. The sphere is far smaller than the wavelength, and a value for a range is a mean over photon energy. The dip is the lowest clear local minimum from 390 to 750 nm, and its place is only rough.", "r²SCAN puts the filled d bands of Cu too high, so any transitions from them begin too low, in a true metal by some tenths of an eV.", "The lowest plasmon is taken as the first energy at which ε₁ rises through zero with an ε₂ under 2, or under 5 if that zero is sharp. The strongest peak of energy loss can lie far higher. Over 8 eV ε₁ often grazes zero, so the plasmon can be many eV wide, and another zero could have counted. Its energy hasn't been tested against measurement."], "structure": {"cell": {"a": 4.171, "c": 5.904}, "sites": [["Ti", "1a", 0, 0, 0], ["Ti", "1c", 0.5, 0.5, 0.5], ["Ni", "2g", 0, 0.5, 0.2532], ["Cu", "2g", 0, 0.5, 0.7487], ["Ga", "1b", 0.5, 0.5, 0], ["Al", "1d", 0, 0, 0.5]], "relaxed_in": "r²SCAN", "starting_structure": "a calculated one from the Open Quantum Materials Database"}, "values": {"unscreened_plasma_energy_of_free_electrons_eV": 3.22, "polarisation_of_plasmon_and_onset": "none, as they are those of the mean ε", "lowest_plasmon_eV": 15.76, "interband_onset_eV": null, "reflectance_percent": {"450 nm": 43, "550 nm": 45, "633 nm": 41, "650 nm": 42}, "permittivity_at_633_nm": {"ε1": 6.2, "ε2": 13}, "dip_in_reflectance": {"wavelength_nm": 620, "reflectance_percent": 41}, "interband_ε2": {"0.5 eV": 10, "0.75 eV": 41, "1 eV": 46, "1.25 eV": 31, "1.5 eV": 20, "2 eV": 13, "3 eV": 13, "5 eV": 9.9}, "colour_CIELAB": {"L*": 72, "a*": -3, "b*": 0, "C*": 3}, "sunlight_absorbed_by_an_opaque_piece_percent": 48, "daylight_through_a_10_nm_film_percent": 29, "width_of_hyperbolic_range_eV": 0.0, "absorption_of_a_small_sphere_in_water_um2_per_um3": {"400 to 700 nm": 12, "700 to 1350 nm": 6.0}, "mean_interband_ε2_from_800_to_2500_nm": 34}, "ground_state": {"method": "r²SCAN", "program": "dft", "energy_above_hull_meV_per_atom": 3, "magnetic_order": "none"}, "notes_on_the_results": {"notes": ["The mean ε₁ first rises through zero at 0.43 eV, but with an ε₂ of 15 that is too damped to count as a plasmon. The lowest zero that is sharp, or has little loss, is the plasmon at 15.76 eV.", "Up to 8 eV, the mean ε₂ of the transitions between bands has local peaks of 47 at 0.9 eV, 22 at 3.6 eV and 7.4 at 7.4 eV. It is already over 1 at 0.3 eV, the lowest energy that is looked at, so no onset is given. A clear window, in which it stays under 1 just above the plasmon, is looked for only where the plasmon lies under 5 eV.", "The absorption of a small sphere of it in water has no strong, clear peak between 0.5 and 5 eV, but rises to 52 μm² per μm³ by 5 eV. The sphere's plasmon needs ε₁ near −3.5 and a small ε₂.", "From 3.67 eV to 3.72 eV, ε₁ is negative for one polarisation and positive for another. But to count as hyperbolic it has to be larger in size than ε₂ in both, and no such range is 0.05 eV wide. Within that stretch it comes nearest at 3.70 eV, where ε is 0.91 + 22i across c and −0.84 + 21i along c."]}, "run_times": {"this_property": ["r²SCAN single point with independent-particle optics (8 atoms, 576 k-points, 112 bands, k·p interpolation between the k-points): 94 s on 4 vCPUs (AMD EPYC)."]}}